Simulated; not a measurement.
{"formula": "GaSe2", "space_group": "P1", "property": "Bader charges", "method": {"name": "r²SCAN+rVV10, with Bader's analysis of the density", "program": "our DFT code", "known_error": "In our tests on over 100 crystals, our DFT code's and VASP's mean charges of an element differed by 0.01 e in the median, and by about 0.3 e at most, in perchlorates, where our DFT code's match a calculation with all the electrons."}, "notes": ["Sites are numbered by element in the order of the structure's list, and are given only where an element's atoms differ by 0.05 e or more.", "A Bader charge is not an oxidation state: in a salt it's usually smaller, and in an alloy it also counts how the atoms share the space.", "Our own script averages the atoms' charges, and gives any maximum of the density on a bond between two like atoms of a non-metal or metalloid to those atoms."], "caution": "The crystal's structure or ground state is in some doubt; see the notes after the results.", "values": {"mean_charges_e": {"Ga": 1.04, "Se": -0.52}, "charges_of_unlike_sites_e": {"Se1": -0.65, "Se2": -0.27, "Se3": -0.43, "Se4": -0.74}, "mean_basin_volumes_Å3": {"Ga": 14.5, "Se": 30.0}}, "structure": {"cell": {"a": 3.849, "b": 6.041, "c": 6.901, "alpha": 69.54, "beta": 87.06, "gamma": 81.91}, "sites": [["Ga", "1a", 0, 0, 0], ["Ga", "1a", 0.324, 0.582, 0.739], ["Se", "1a", 0.1234, 0.9949, 0.6667], ["Se", "1a", 0.4014, 0.4863, 0.4292], ["Se", "1a", 0.4973, 0.8919, 0.2387], ["Se", "1a", 0.8427, 0.4184, 0.9709]], "relaxed_in": "r²SCAN+rVV10", "starting_structure": "a calculated one from the Alexandria database"}, "ground_state": {"method": "r²SCAN+rVV10", "program": "our DFT code", "energy_above_hull_meV_per_atom": 82, "magnetic_order": "none"}, "notes_on_the_results": {"notes": ["The remaining notes are on the crystal's structure and ground state.", "At its size, the gap in r²SCAN+rVV10 is typically 20 to 40% too narrow, by our tests, and can be under half the real one."]}, "run_times": {"this_property": ["Our DFT code, r²SCAN+rVV10 single point with Bader charges (6 atoms, 280 k-points): 13 s on 16 vCPUs (AMD EPYC)."]}}